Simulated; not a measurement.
{"formula": "KMnTiCl6", "space_group": "C2/c", "property": "relaxed structure and formation energy", "method": {"name": "r²SCAN+U+rVV10 (U = 1.7 eV on Mn and 1.4 eV on Ti)", "program": "dft", "known_error": "On oxides and halides with a U in our tests, it missed measured formation enthalpies by 0.03 eV per atom and volumes by 2% on average. Its competing phases and elements may have used any of our builds. Put on one zero, their energies agreed within 0.13 meV per atom in nine of ten, but about one magnetic run in fifty ended in another state."}, "notes": ["A learned potential took the relaxation's first steps, and DFT finished it. No distortion of lower symmetry was looked for, except any that an order of spins or orbitals brings, so the crystal may be unstable against one.", "The hull is built from a list of measured and predicted phases of these elements, in the same method. Most of those were relaxed by a learned potential and then loosely by DFT, which in a few left the potential's cell as it was.", "The energies of the metals with a U, and of O₂, F₂ and Cl₂, each have a shift that is fitted to measured formation enthalpies.", "A label such as Cl1 counts that element's sites, in the structure's order.", "The crystal's structure is within 0.1 Å of space group P-31c.", "The formation energy is relative to bcc K, Mn's fitted energy, Ti's fitted energy and Cl₂'s fitted energy.", "Our list of phases has no other structure of this formula, so none was compared.", "In our tests on five chlorides and bromides, the gap in r²SCAN with a U was up to 1.5 eV too narrow.", "r²SCAN+U+rVV10 can choose the wrong magnetic order, or give one to a crystal that really has none.", "With a U, an order of the d orbitals can distort a crystal far more than it really does."], "caution": "Some of these results are doubtful; see the notes after them.", "structure": {"cell": {"a": 6.489, "b": 11.209, "c": 13.303, "beta": 90.24}, "sites": [["K", "4a", 0, 0, 0], ["Mn", "4e", 0, 0.3293, 0.25], ["Ti", "4e", 0, 0.6657, 0.25], ["Cl", "8f", 0.1291, 0.4963, 0.8551], ["Cl", "8f", 0.176, 0.189, 0.8554], ["Cl", "8f", 0.1947, 0.1832, 0.3577]], "relaxed_in": "r²SCAN+U+rVV10 (U = 1.7 eV on Mn and 1.4 eV on Ti)", "before_relaxation": {"source": "a calculated one from the Alexandria database", "space_group": "P-31c", "cell": {"a": 6.526, "c": 13.885}, "sites": [["K", "2b", 0, 0, 0], ["Mn", "2c", "1/3", "2/3", 0.25], ["Ti", "2d", "2/3", "1/3", 0.25], ["Cl", "12i", 0.0111, 0.3795, 0.6488]]}}, "values": {"formation_energy_eV_per_atom": -1.901, "energy_above_hull_meV_per_atom": 9, "band_gap_eV": 1.7, "gap_is_direct": true, "least_direct_gap_eV": 1.7, "density_g_per_cm3": 2.43, "volume_Å3_per_atom": 26.88, "magnetic_order": "ferromagnetic", "kind_of_order_is_decided_in_this_method": false, "net_moment_μB_per_formula_unit": 6.0, "dimensions_of_bonding": 3, "is_polar": false, "nearest_neighbours_Å": {"Ti–Cl": 2.43, "Mn–Cl": 2.51, "K–Cl": 3.07}, "neighbours": {"K": "6 Cl (2 at 3.07 and 4 at 3.08 Å) [KCl₆ octahedron, angles 85 to 95°]", "Mn": "6 Cl (2 at 2.51 and 4 at 2.54 Å) [MnCl₆ octahedron, angles 80 to 99°]", "Ti": "6 Cl (2 at 2.43, 2 at 2.44 and 2 at 2.46 Å) [TiCl₆ octahedron, angles 84 to 97°]", "Cl1": "1 Ti at 2.44 Å, 1 Mn at 2.54 Å (Ti–Cl–Mn 98°) and 1 K at 3.08 Å", "Cl2": "1 Ti at 2.43 Å, 1 Mn at 2.54 Å (Ti–Cl–Mn 97°) and 1 K at 3.08 Å", "Cl3": "1 Ti at 2.46 Å, 1 Mn at 2.51 Å (Ti–Cl–Mn 97°) and 1 K at 3.07 Å"}, "shortest_distances_of_other_pairs_Å": {"Mn–Ti": 3.73}, "lowest_mixture_of_other_formulas": [{"formula": "KMnCl3", "space_group": "Pnma", "share_of_atoms": 0.556, "formation_energy_eV_per_atom": -1.919, "structure_is_from": "the Materials Project"}, {"formula": "TiCl3", "space_group": "P-1", "share_of_atoms": 0.444, "formation_energy_eV_per_atom": -1.898, "structure_is_from": "the Materials Project"}], "energy_above_that_mixture_meV_per_atom": 9}, "notes_on_the_results": {"notes": ["The crystal's relaxation began in space group P-31c with 18 atoms in the primitive cell, and didn't keep that symmetry.", "Through its 6 Cl, Mn shares edges with 3 Ti. Through its 6 Cl, Ti shares edges with 3 Mn. That count leaves out K.", "The magnetic order is undecided, since the lowest states are too close to rank with confidence.", "Occupations of the d shells' natural orbitals, out of 1 for each spin, with U = 1.7 eV on Mn and 1.4 eV on Ti: Mn, majority 1.00 × 4, 0.99 and minority 0.09 × 2, 0.03, 0.02 × 2; Ti, majority 0.99, 0.26, 0.23, 0.10 × 2 and minority 0.23, 0.22, 0.09, 0.08, 0.06.", "The electrons with a U may settle in several states, and this is the lowest that a search found in this cell. The orbitals with a U have less symmetry than the starting structure, and the atoms were free to follow.", "The band gap is direct, at a point near k = (0.49, 0.03, 0.43). Both edges of the gap belong to the majority spin. The valence bands are as high at the zone-boundary point k = (0.5, 0.5, −0.5), to within 0.01 eV. Here k is in the reciprocal axes of the conventional cell."]}, "run_times": {"relaxation_and_ground_state": ["The learned potential PET-OMat, first guess at the structure, which DFT may not use (18 atoms): 10 s on 4 vCPUs (AMD EPYC).", "r²SCAN+U+rVV10 single point, 10 runs (18 atoms, spin-polarised): from 19 s (16 k-points, light settings) to 60 s (18 k-points, light settings) on 4 vCPUs (Intel Xeon), summing to 6.2 min.", "r²SCAN+U+rVV10 single point, 17 runs (spin-polarised): from 9 s (18 atoms, 24 k-points, light settings) to 34 s (36 atoms, 8 k-points, light settings) on 16 vCPUs, summing to 5.7 min.", "r²SCAN+U+rVV10 search for the lowest filling of the orbitals, 3 runs (18 atoms, spin-polarised, light settings): from 48 s to 19 min (both of those: 9 k-points) on 4 vCPUs (Intel Xeon), summing to 39 min.", "r²SCAN+U+rVV10 relaxation, 5 runs (18 atoms, spin-polarised): from 23 s (96 k-points, 2 steps) to 60 s (32 k-points, 6 steps) on 16 vCPUs, summing to 3.4 min.", "r²SCAN+U+rVV10 single point with band energies, 3 runs (18 atoms, 96 k-points, spin-polarised): from 30 s (bands at 34 k-points) to 43 s (bands at 51 k-points) on 16 vCPUs (Intel Xeon), summing to 1.8 min.", "Together these used 5.9 vCPU-hours."]}}